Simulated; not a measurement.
{"fragment": "CpH", "formula": "C5H6", "abbreviations": {"CpH": "cyclopentadiene, C5H6"}, "face": "TiN(100)", "about": "Part of a network of reactions for the thermal atomic layer deposition of TiN on itself. The slab was cut from the crystal at rev-vdW-DF2's lattice (a = 4.230 Å), and is 6.4 Å thick, with its lowest 50% of atoms held and N and Ti outermost. In rev-vdW-DF2 it had the lowest surface energy of 6 endings with the film's own formula, of 6 low-index faces that aren't polar, each in its smallest cell. In rev-vdW-DF2's tests of this slab with Cl, CO and an adatom, a finer k-mesh than the energies' moved an energy of adsorption by up to 0.03 eV (1.4%), a wider cell (where the site was the same) by 0.010 eV (0.5%), and more held layers by 0.12 eV (6.2%), where the percentages are of those energies' mean size. Its low work function can bring the program's warning of density in the vacuum, but 7.5 Å more vacuum moved the energies of NH₃, NH₂ and Br by under 0.001 eV (0.1% of their binding). Vibrations are taken on a rigid slab, so by the reduced mass the stretch of a bond to one of its N, other than H's, can be a quarter or more too low.", "method": "Plane-wave PAW DFT. rev-vdW-DF2 made the structures and vibrations, from starts that learned potentials proposed, and r²SCAN+rVV10, optB88-vdW and RPBE are single points on those structures. optB88-vdW is close kin to rev-vdW-DF2, so their agreement shows little, and RPBE has no dispersion, so it binds large fragments too weakly. A star marks what is adsorbed. Each fragment is alone in its cell on a clean face, where a film that grows is crowded and rough. Energies are electronic, with no zero-point energy unless they say so. The slab is Ti48N48, with its lowest 48 atoms held, in a cell of 1.07 nm² by 25 Å, with a dipole correction. Its k-mesh is 2×2 shifted for structures and 3×3 for energies, which are extrapolated from a Gaussian smearing of 0.2 eV. Each energy had a search for lower electronic states. rev-vdW-DF2's also tested for a magnet, and the other methods have spin only where it found one. Free molecules and solids were relaxed in rev-vdW-DF2 too, in cells and meshes of their own, and each method has one cutoff for them and the slab. Atoms count as bonded within 1.22 times the sum of their covalent radii plus 0.1 Å, and hollows of different stacking aren't told apart. Wavenumbers are with the slab held still, so by the reduced mass the stretch of a bond to one of its atoms is too low, by up to about half where that atom is much the lighter.", "search": "The learned potential PET-MAD relaxed 112 starts, which were made by docking it at random sites. It then tried 96 changes to the lowest. Another learned potential relaxed 144 more starts. DFT relaxed 5 of the proposed structures.", "known_errors": ["Against 9 binding energies of H, O and small molecules on Ru, Rh and Ir, derived from measurements, the mean absolute error was 0.33 eV (29% of the mean size) in rev-vdW-DF2, 0.49 (43%) in r²SCAN+rVV10, 0.33 (29%) in optB88-vdW and 0.29 (25%) in RPBE. In rev-vdW-DF2, all of them were too strong. RPBE's error is mostly that of NH₃ and two alkanes, which it binds too weakly or not at all. In rev-vdW-DF2, 7 differences between them of over 0.2 eV (0.61 on average) were 25% off, and 100% had the right sign. So rev-vdW-DF2 missed our pass mark (0.2 eV and 25%, with differences under 50% off and 85% right in sign). Trends between faces are barely tested. No measured case had a halogen, a precursor or a large ligand, or was on Mo or a compound.", "A random 75 early fragments were searched again, about three times as hard and from another seed. In rev-vdW-DF2 that found a state over 0.1 eV lower (3% of a mean formation energy) in 6 of them, by at most 0.8 eV. The larger ones among them had had about 50 to 65 starts on PET-MAD, where later ones have 112."], "adsorption_energy_eV": {"reaction": "CpH(g) → CpH*", "rev-vdW-DF2": -0.69, "r²SCAN+rVV10": -0.83, "optB88-vdW": -0.8, "RPBE": 0.31, "range": "1.14 eV, 173% of their mean size (0.14 eV without RPBE)", "signs": "differ, but only by RPBE's"}, "formation_energy_eV": {"reaction": "5 CH4(g) → CpH* + 7 H2(g)", "rev-vdW-DF2": 5.31, "r²SCAN+rVV10": 5.93, "optB88-vdW": 5.17, "RPBE": 6.81, "range": "1.64 eV, 28% of their mean size (0.76 eV without RPBE)", "signs": "agree"}, "desorption": {"about": "Whole, by detailed balance with an ideal gas, assuming that every collision sticks with no barrier, on 15 sites a nm². It may react sooner. The adsorbate's atoms vibrate harmonically on a rigid slab, with imaginary modes and those under 50 cm⁻¹ raised to that, which understates the entropy of what is loosely bound.", "°C": [200, 300, 400], "rev-vdW-DF2_zero_point_change_on_adsorbing_eV": 0.03, "free_energy_of_adsorption_at_10_Pa_eV": {"rev-vdW-DF2": [0.53, 0.77, 1.01], "r²SCAN+rVV10": [0.39, 0.63, 0.87], "optB88-vdW": [0.42, 0.66, 0.9]}, "log10_rate_constant_per_s": {"rev-vdW-DF2": [9.7, 10.8, 11.5], "r²SCAN+rVV10": [8.1, 9.5, 10.4], "optB88-vdW": [8.5, 9.8, 10.7], "range": [1.6, 1.3, 1.1]}, "unbound_at_this_structure_or_too_weakly_bound_for_a_rate_in": ["RPBE"]}, "in_rev-vdW-DF2": {"bonded": "no bond to the slab", "bonds_to_the_slab_Å": "none, and the nearest contact is 2.63 Å", "own_bonds_Å": {"C1–C3": 1.47, "C3–C5": 1.36, "C5–C7": 1.5, "C1–C10": 1.36, "C7–C10": 1.5}, "bader_charge_e": -0.06, "bader_charges_e": {"C1": -0.07, "C3": -0.07, "C5": -0.08, "C7": 0.01, "C10": -0.08}, "work_function_eV": {"clean": 3.17, "with_it": 2.82}, "largest_move_of_a_slab_atom_Å": 0.05, "wavenumbers_cm-1": "47 53 66 96 157 171 352 526 671 691 786 796 866 894 899 911 949 991 1069 1091 1092 1233 1271 1334 1359 1473 1549 2900 2914 3101 3110 3127 3131", "poses_and_their_eV_above_it_on_the_structures_mesh": [["no bond to the slab", 0.0], ["C to 1 Ti (×4)", 0.42]], "structure_Å": "C1 0.00 0.00 2.67; H2 -0.02 1.09 2.61; C3 1.22 -0.82 2.69; H4 2.23 -0.43 2.62; C5 0.87 -2.13 2.85; H6 1.55 -2.97 2.93; C7 -0.62 -2.22 3.03; H8 -1.10 -2.96 2.37; H9 -0.85 -2.55 4.06; C10 -1.08 -0.81 2.83; H11 -2.12 -0.49 2.89"}, "run_times": ["a search for a fragment's poses with the learned potential PET-MAD (107 atoms): 842 s on 16 vCPUs (Intel Xeon).", "relaxations with a learned potential, and not DFT (107 atoms): 18 s on one shared H100.", "rev-vdW-DF2 relaxation of a slab, 6 runs (96 to 107 atoms): 72 to 460 s each on 16 vCPUs (AMD EPYC, Intel Xeon).", "rev-vdW-DF2 single point on a slab, with a search for lower electronic states, 3 runs (96 to 107 atoms): 53 to 755 s each on 16 vCPUs (AMD EPYC, Intel Xeon).", "r²SCAN+rVV10 single point on a slab, with a search for lower electronic states, 2 runs (96 to 107 atoms): 141 to 235 s each on 16 vCPUs (AMD EPYC, Intel Xeon).", "optB88-vdW single point on a slab, with a search for lower electronic states, 2 runs (96 to 107 atoms): 53 to 74 s each on 16 vCPUs (AMD EPYC).", "RPBE single point on a slab, with a search for lower electronic states, 2 runs (96 to 107 atoms): 49 to 125 s each on 16 vCPUs (AMD EPYC, Intel Xeon).", "rev-vdW-DF2 force constants of an adsorbate by finite differences in the DFT code, 2 runs (107 atoms): 474 to 922 s each on 16 vCPUs (AMD EPYC, Intel Xeon)."]}